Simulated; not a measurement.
{"formula": "Ca2HfZrO6", "space_group": "P2_1/c", "property": "point defect", "of": {"defect": "La on Ca's site"}, "method": {"name": "r²SCAN supercell at one k-point, searched from several starting structures in PBEsol, relaxed in VASP, given its energies by single points in our DFT code, corrected for its size, and set against HSE06's band edges", "program": "VASP 6.6.1 for the supercells' structures, with our DFT code for their energies, our DFT code for the band edges and the permittivity, and pydefect 0.10.1 for the correction", "known_error": "Twenty donors' levels were 0.15 eV from measured ones on average, but the seven deeper than 0.1 eV were 0.4 off and the worst 1.4; formation energies were 0.5 eV off for Schottky and Frenkel pairs, nearly all in halides, and a like calculation of neutral oxygen vacancies was 0.8 eV off. All those tests but the oxygen vacancies' had VASP's energies for the supercells, and not our DFT code's. The cells weren't relaxed again in our DFT code, which would usually change the energies only slightly. A capture's relaxation and emission peak are more sensitive to that."}, "notes": ["Charges from +1 to −1 were calculated, in a supercell of 80 atoms whose images lie 11.1 Å apart. There, at one mean-value k-point, away from Γ, VASP relaxed eleven defect structures with PBEsol, and then, with r²SCAN, the best at each charge that the defect held. A relaxation stops, often at its first step in the second functional, once it is predicted to gain under 4 meV more in the first or 8 meV in the second, and that gain is counted. One that runs out of steps may have up to 50 meV left. The size correction (after Kumagai and Oba) uses a static permittivity of 27 to 45 by axis.", "The remaining notes are on the crystal's structure and ground state.", "The gap in r²SCAN is typically 20 to 30% too narrow, by our tests."], "caution": "Some of these results are doubtful; see the notes after them.", "structure": {"cell": {"a": 5.567, "b": 5.753, "c": 9.737, "beta": 124.85}, "sites": [["Ca", "4e", 0.2367, 0.051, 0.7501], ["Hf", "2a", 0, 0, 0], ["Zr", "2d", 0.5, 0, 0.5], ["O", "4e", 0.1407, 0.2016, 0.4436], ["O", "4e", 0.2449, 0.6998, 0.444], ["O", "4e", 0.3549, 0.0401, 0.2489]], "relaxed_in": "r²SCAN", "starting_structure": "a calculated one from the Alexandria database"}, "values": {"host_band_gap_eV": 5.86, "stable_charges": [1, 0], "further_charges_may_be_stable": true, "transition_levels": [{"charges": "+1/0", "above_valence_band_eV": 5.28, "below_conduction_band_eV": 0.57, "kind": "electron localised at the defect"}], "formation_energy_with_fermi_level_at_valence_band_top_eV": {"+1": -4.45, "0": 0.83, "-1": 6.79}, "formation_energy_with_fermi_level_in_mid_gap_eV": -1.53, "growth_for_these_energies": {"favours_the_defect": "most", "chemical_potentials_from_elements_at_0_K_eV": {"La": -0.91, "Ca": -0.81}, "in_equilibrium_with": ["solid CaZrO₃ from the Materials Project", "solid Zr₂O from OQMD", "solid Ca₂ZrO₄ (structure by analogy)", "solid La₂Zr₂O₇ from the Materials Project"]}, "unpaired_electrons": {"+1": 0, "0": 1}, "capture_of_a_carrier": {"charge_before": 0, "captures": "hole", "zero_phonon_line_eV": 5.28, "relaxation_energy_eV": 0.9, "mean_phonon_energy_meV": 69, "huang_rhys_factor": 13.0, "classical_barrier_to_nonradiative_capture_eV": 5.34, "emission_peak_if_radiative_eV": 4.38, "emission_width_at_300_K_eV": 0.63}}, "ground_state": {"method": "r²SCAN", "program": "our DFT code", "energy_above_hull_meV_per_atom": 0, "magnetic_order": "none"}, "notes_on_the_results": {"notes": ["Aligned by the mean electrostatic potential, HSE06's valence-band top lies 0.73 eV below r²SCAN's, and its conduction-band bottom 0.33 eV above r²SCAN's, whose gap is 4.79 eV with the supercell's settings. These values leave out spin–orbit coupling, which narrows the ground state's gap by 0.03 eV. Unless it is said below, a deep level stays put while those edges move, so its depth changes by that edge's shift.", "The formation energies and levels are from single points in our DFT code with r²SCAN, at the same k-point, on the structures that VASP relaxed: the perfect cell's and the defect's at charges of +1, 0 and −1, and also as the trapped electron distorts it. The elements' energies are our DFT code's too, as the chemical potentials are. The structures, the spins, the orbitals that decide which states count and the relaxation that follows a capture are VASP's. So are r²SCAN's own gap and band edges above, and the energy by which the perfect crystal traps a carrier, which therefore compares only roughly with the energies here.", "At the level (+1/0) the electron is localised on and around one Zr (one with 6 O neighbours). Its energy is taken from the orbital that it fills, in the distorted cell with that orbital empty, since r²SCAN would spread it out, and moves with the conduction-band bottom from r²SCAN to HSE06. It isn't known whether the defect can turn negative, since no starting structure put a second electron into the first one's distortion.", "At a charge of +1, it has 8 O at 2.37 to 2.78 Å, where Ca had 8 O at 2.33 to 2.85 Å. At a charge of 0 the defect has the localised electron. 51% of its orbital is on one Zr, with 23% on one La nearby. The Zr's 6 bonds to O, of 2.08 to 2.13 Å, lengthen by between 0.02 and 0.07 Å.", "At a charge of 0 the defect can capture a hole from the valence-band top, which frees 5.28 eV. The atoms then move, by 2.1 amu^½ Å in mass-weighted distance, and give 0.90 eV to phonons, so the emission peaks at 4.38 eV. Of that relaxation, 0.36 eV is the correction for the cell's size, mostly for the ions' polarisation beyond it. The motion and its forces are only those within the cell. By the forces that set off that motion, the phonons' mean energy is 69 meV, and so the Huang–Rhys factor is 13. That makes the band 0.59 eV wide at half its height in the cold, and 0.63 eV at 300 K. The two states' parabolas cross 5.3 eV up, which is the classical barrier to capture without light. Any error in HSE06's gap passes into these energies. Stiff modes rule the phonons' mean energy, so the Huang–Rhys factor is a lower bound. The hole is taken from its band's edge, though by this method it first traps itself in this crystal, by 0.66 eV, which would lower the zero-phonon line by as much. In our tests in GaN, this method's emission peaks were 0.15 to 0.9 eV too low.", "Where La has a partly filled d or f shell, its levels are less sure, since r²SCAN misplaces such a shell. At a charge of −1 the extra electrons spread widely from each of the search's usual starting structures that settled in PBEsol, whose conduction band lies too low. So four distorted starting structures were relaxed again at a k-point where that band lies 0.20 eV higher. The lowest structure that kept those electrons localised was relaxed in r²SCAN at the usual k-point, and kept them there too.", "By this method an electron also traps itself in the perfect crystal, by 0.20 eV, so no more than the rest of its depth binds it to the defect.", "O₂ is taken as no richer than at 1000 K and 1 bar, and all else is at 0 K. With the Fermi level less than 4.45 eV above the valence-band top its energy is below zero, so it would form until it had pushed the Fermi level back.", "Only the nearest neighbours are listed, so longer bonds may be left out. HSE06 often makes so wide a gap too narrow, by a few tenths of an eV or, in the widest, by over 2 eV, so levels may lie further from one edge or both than is given, and one just inside the true gap may be missed. The edges' error also passes into the formation energies of charged states, and of those with a shallow or localised carrier."]}, "run_times": {"this_property": ["Our DFT code, r²SCAN single point (20 atoms, 36 k-points): 16 s on 4 vCPUs (Intel Xeon).", "Our DFT code, HSE06 single point with band energies (20 atoms, 24 k-points, bands at 3 k-points): 71 s on 16 vCPUs (AMD EPYC).", "Our DFT code, r²SCAN single point with band energies (20 atoms, 72 k-points, bands at 4 k-points): 28 s on 4 vCPUs (Intel Xeon).", "Our DFT code, r²SCAN DFPT Γ-point phonons, permittivity and Born charges with their ground state (20 atoms, 36 k-points, further k-points of its own for the field's response): 61 s on 16 vCPUs (AMD EPYC).", "pydefect, finite-size charge corrections, 18 runs: 1 to 4 s each on 4 vCPUs (AMD EPYC), summing to 39 s.", "Our DFT code, r²SCAN single point, 5 runs (80 atoms, 1 k-point): from 23 s to 87 s (spin-polarised) on 4 vCPUs (Intel Xeon), summing to 4.5 min.", "Our DFT code, r²SCAN single point with band energies (20 atoms, 72 k-points, bands at 14 k-points): 27 s on 4 vCPUs (Intel Xeon).", "Its runs, timed or not, include those on the perfect crystal, and any on an element, but not those behind its hull of competing phases."]}}